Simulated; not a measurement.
{"formula": "Mg2CoPt9", "space_group": "P4/mmm", "property": "electric field gradients and quadrupole couplings", "method": {"name": "r²SCAN", "program": "dft", "known_error": "These runs use the DFT code's usual PAW data, as the ground state did."}, "notes": ["The gradients are for atoms at rest. Vzz is the tensor's principal value of largest size. A coupling is the size of eQVzz/h, for the isotope's tabulated quadrupole moment Q (Stone, IAEA, INDC(NDS)-0833, 2021). A site's number counts its element's sites in the structure's order.", "Spin–orbit coupling is left out, which can move the gradients at and beside Pt. In our tests it moved some heavy elements' by next to nothing, and Bi's in Bi₂Se₃ by over half.", "The gradients are those of the magnetic state, whose order, uneven filling of the orbitals or slight distortion can give a site a gradient or an asymmetry that the structure's symmetry forbids. Where it makes a site's atoms differ, the largest is given. An NQR line leaves out the hyperfine field of that order, which would split it.", "The remaining notes are on the crystal's structure and ground state.", "r²SCAN can give a metal moments that are too large, or that the real one lacks, and can choose the wrong order."], "caution": "Some of these results are doubtful; see the notes after them.", "values": {"sites": {"Mg": {"Vzz_1e21_V_per_m2": 0.04, "asymmetry": 0.0, "isotope": "25Mg", "quadrupole_coupling_size_MHz": 0.2, "highest_NQR_line_MHz": 0.06}, "Co": {"Vzz_1e21_V_per_m2": -2.74, "asymmetry": 0.0, "isotope": "59Co", "quadrupole_coupling_size_MHz": 27.8, "highest_NQR_line_MHz": 5.97}, "Pt1": {"Vzz_1e21_V_per_m2": -7.9, "asymmetry": 0.0, "Vzz_axis": "along c"}, "Pt2": {"Vzz_1e21_V_per_m2": -6.92, "asymmetry": 0.04, "Vzz_axis": "at right angles to c"}, "Pt3": {"Vzz_1e21_V_per_m2": -7.78, "asymmetry": 0.0, "Vzz_axis": "along c"}, "Pt4": {"Vzz_1e21_V_per_m2": -6.49, "asymmetry": 0.08, "Vzz_axis": "at right angles to c"}}}, "structure": {"cell": {"a": 3.901, "c": 11.759}, "sites": [["Mg", "2g", 0, 0, 0.3324], ["Co", "1a", 0, 0, 0], ["Pt", "1c", 0.5, 0.5, 0], ["Pt", "2e", 0, 0.5, 0.5], ["Pt", "2h", 0.5, 0.5, 0.3316], ["Pt", "4i", 0, 0.5, 0.162]], "relaxed_in": "r²SCAN", "starting_structure": "a calculated one from the Alexandria database"}, "ground_state": {"method": "r²SCAN", "program": "dft", "energy_above_hull_meV_per_atom": 0, "magnetic_order": "antiferromagnetic"}, "notes_on_the_results": {"notes": ["At Pt1, a coarser mesh of k-points changes the gradient by 9%.", "By Löwdin's projections in the DFT code, Pt1's d orbitals hold 8.98 electrons, and dxy + dx²−y² − (dxz + dyz)/2 − dz² is +0.06, with z along the axis of Vzz; Pt2's d orbitals hold 9.09 electrons, and dxy + dx²−y² − (dxz + dyz)/2 − dz² is +0.15, with z along the axis of Vzz; Pt3's d orbitals hold 9.10 electrons, and dxy + dx²−y² − (dxz + dyz)/2 − dz² is +0.15, with z along the axis of Vzz. These counts move charge from anions to cations, so they compare only between sites with like neighbours, and to about 0.03 electron. A positive imbalance makes Vzz more positive, but uneven p orbitals, which aren't counted, often outweigh it.", "The gradient at Pt1, Pt2, Pt3 and Pt4 is what is left of large parts that cancel.", "At Mg and Co, a coarser mesh of k-points may change the gradient by up to a quarter, or by 0.04 × 10²¹ V/m² where it is small.", "We haven't compared a gradient at Pt1, Pt2, Pt3 and Pt4 with measurement, so the known error doesn't cover it."]}, "run_times": {"this_property": ["r²SCAN single point with electric field gradients (24 atoms, 512 k-points, spin-polarised): 3.5 min on 16 vCPUs (Intel Xeon).", "r²SCAN single point with electric field gradients on a coarser k-mesh as a check (24 atoms, 243 k-points, spin-polarised): 1.8 min on 16 vCPUs (Intel Xeon).", "r²SCAN single point (24 atoms, 243 k-points, spin-polarised): 88 s on 16 vCPUs (AMD EPYC).", "Together these used 1.8 vCPU-hours."]}}